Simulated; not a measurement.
{"formula": "Au2PdGa", "space_group": "P4/mmm", "property": "plasma frequency and Fermi velocity", "method": {"name": "r²SCAN", "program": "The DFT code and BoltzTraP2 26.3.1", "known_error": "In our tests on 28 metals, its plasma frequencies missed the measured ones by 13% in the median and were mostly too high, most of all in the magnets Fe and FeSn, at 1.7 and 2.6 times the measured."}, "notes": ["BoltzTraP2 interpolated the bands from 294 irreducible k-points. The sums over the Fermi surface are at 300 K, without spin–orbit coupling. The plasma frequency is Drude's, unscreened. All electrons are taken to have one mean free path λ, which isn't calculated. Correlations that make electrons heavier are left out."], "structure": {"cell": {"a": 4.023, "c": 3.993}, "sites": [["Au", "2e", 0, 0.5, 0.5], ["Pd", "1a", 0, 0, 0], ["Ga", "1c", 0.5, 0.5, 0]], "relaxed_in": "r²SCAN", "starting_structure": "a calculated one from the Alexandria database"}, "values": {"plasma_frequency_eV": 6.12, "rms_fermi_velocity_1e5_m_per_s": 6.59, "resistivity_times_mean_free_path_1e-16_ohm_m2": 9.91, "lowest_plasma_frequency_eV": 5.24, "highest_plasma_frequency_eV": 6.51, "resistivity_times_mean_free_path_along_best_axis_1e-16_ohm_m2": 9.57, "resistivity_times_mean_free_path_along_worst_axis_1e-16_ohm_m2": 10.7}, "ground_state": {"method": "r²SCAN", "program": "dft", "energy_above_hull_meV_per_atom": 98, "magnetic_order": "none"}, "notes_on_the_results": {"notes": ["The plasma frequency is 6.51 eV in the ab plane and 5.24 along c, with a root mean square of 6.12. On their own k-mesh, these sums have 0.53 states per eV and atom at the Fermi level.", "The resistivity times λ is 9.57 × 10⁻¹⁶ Ω m² in the ab plane and 10.7 along c, with a harmonic mean of 9.91.", "The remaining notes are on the crystal's structure and ground state.", "Another structure of this formula, one from Alexandria in space group Fmmm, lies 50 meV per atom below the crystal."]}, "run_times": {"this_property": ["r²SCAN single point with band energies, 3 runs (4 atoms, 686 k-points): from 13 s (bands at 294 k-points) to 14 s (bands at 320 k-points) on 4 vCPUs (Intel Xeon), summing to 41 s.", "BoltzTraP2, band interpolation and Boltzmann transport, 2 runs (4 atoms, 4 bands): 11 s (294 irreducible k-points) and 12 s (115 irreducible k-points) on 4 vCPUs (Intel Xeon).", "Together these used 4.3 vCPU-minutes."]}}